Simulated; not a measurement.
{"formula": "ZnAs2", "space_group": "P4_32_12", "property": "point defect", "of": {"defect": "Se on As's site", "site": ["As", "8b", 0.004, 0.9796, 0.8736]}, "method": {"name": "r²SCAN supercell at one k-point, searched from several starting structures in PBEsol, corrected for its size, and set against HSE06's band edges", "program": "VASP 6.6.1, with our DFT code for the band edges and the permittivity, and pydefect 0.10.1 for the correction"}, "notes": ["The remaining notes are on the crystal's structure and ground state.", "The gap in r²SCAN is typically 20 to 30% too narrow, by our tests."], "caution": "Some of these results are doubtful; see the notes after them.", "values": {"host_band_gap_eV": 1.73, "stable_charges": [1, 0, -1], "transition_levels": [{"charges": "+1/0", "above_valence_band_eV": 1.19, "below_conduction_band_eV": 0.54}, {"charges": "0/-1", "above_valence_band_eV": null, "below_conduction_band_eV": null}], "formation_energy_with_fermi_level_at_valence_band_top_eV": {"+1": 0.45, "0": 1.64, "-1": null}, "formation_energy_with_fermi_level_in_mid_gap_eV": 1.31, "growth_for_these_energies": {"favours_the_defect": "most", "chemical_potentials_from_elements_at_0_K_eV": {"Se": -1.04, "As": 0.0}, "in_equilibrium_with": ["elemental As", "solid ZnSe from the Materials Project"]}, "unpaired_electrons": {"+1": 0, "0": 1, "-1": 0}, "capture_of_a_carrier": {"charge_before": 0, "captures": "hole", "zero_phonon_line_eV": 1.19, "relaxation_energy_eV": 0.13, "mean_phonon_energy_meV": 20, "huang_rhys_factor": 6.3, "classical_barrier_to_nonradiative_capture_eV": 2.24, "emission_peak_if_radiative_eV": 1.06, "emission_width_at_300_K_eV": 0.19}}, "structure": {"cell": {"a": 5.378, "c": 19.338}, "sites": [["Zn", "8b", 0.14, 0.3498, 0.1983], ["As", "8b", 0.004, 0.9796, 0.8736], ["As", "8b", 0.1728, 0.6886, 0.4455]], "relaxed_in": "r²SCAN", "starting_structure": "a guess, made by putting other elements into another crystal's structure, and relaxing or resizing it with learned potentials"}, "ground_state": {"method": "r²SCAN", "program": "our DFT code", "energy_above_hull_meV_per_atom": 0, "magnetic_order": "none"}, "notes_on_the_results": {"notes": ["Charges from +1 to −1 were calculated, in a supercell of 96 atoms whose images lie 10.8 Å apart. There, at one mean-value k-point, away from Γ, VASP relaxed 13 defect structures with PBEsol, and then, with r²SCAN, the best at each charge that the defect held. A relaxation stops, often at its first step in the second functional, once it is predicted to gain under 4 meV more in the first or 8 meV in the second, and that gain is counted. One that runs out of steps may have up to 50 meV left. The size correction (after Kumagai and Oba) uses a static permittivity of 11.2 to 12.0 by axis. Of two sites it is on the one that is lowest at a charge of +1, by 0.12 eV in PBEsol. Its other charges were started only there, and on another site its levels may differ.", "Aligned by the mean electrostatic potential, HSE06's valence-band top lies 0.19 eV below r²SCAN's, and its conduction-band bottom 0.21 eV above r²SCAN's, whose gap is 1.33 eV with the supercell's settings. Unless it is said below, a deep level stays put while those edges move, so its depth changes by that edge's shift.", "At a charge of +1, it has 2 As at 2.43 to 2.52 Å and 2 Zn at 2.57 to 2.63 Å, where As had 2 As at 2.40 to 2.45 Å and 2 Zn at 2.47 Å. At a charge of 0, with one unpaired electron and 45% of the atoms' spin on one As and one Se, it has 2 As at 2.51 to 2.57 Å and 2 Zn at 2.53 to 2.58 Å, where As had 2 As at 2.40 to 2.45 Å and 2 Zn at 2.47 Å. At a charge of −1, it has 1 As at 2.41 Å and 2 Zn at 2.47 Å, where As had 2 As at 2.40 to 2.45 Å and 2 Zn at 2.47 Å (of which 1 As is now 3.46 Å away), and one As atom has moved 1.1 Å away from the defect's site.", "At a charge of 0 the defect can capture a hole from the valence-band top, which frees 1.19 eV. The atoms then move, by 2.2 amu^½ Å in mass-weighted distance, and give 0.13 eV to phonons, so the emission peaks at 1.06 eV. By the forces that set off that motion, the phonons' mean energy is 20 meV, and so the Huang–Rhys factor is 6.3. That makes the band 0.12 eV wide at half its height in the cold, and 0.19 eV at 300 K. The two states' parabolas cross 2.2 eV up, which is the classical barrier to capture without light. Any error in HSE06's gap passes into these energies. Stiff modes rule the phonons' mean energy, so the Huang–Rhys factor is a lower bound. In our tests in GaN, this method's emission peaks were 0.15 to 0.9 eV too low.", "These numbers aren't settled, and are only for information. With the Fermi level at the valence-band top, the formation energy came out at 2.95 eV at a charge of −1. Counted from the valence-band top, the runs put the level (0/−1) at 1.31 eV.", "The energy at a charge of −1 and the levels beside it aren't settled, since they turn on whether one of its orbitals shifts with a band edge from r²SCAN to HSE06. Only the nearest neighbours are listed, so longer bonds may be left out.", "Another form of this crystal is 4 meV per atom lower, so this one may be unstable to a distortion that this supercell can't hold."], "on_the_method": {"known_error": "Twenty donors' levels were 0.15 eV from measured ones on average, but the seven deeper than 0.1 eV were 0.4 off and the worst 1.4; formation energies were 0.5 eV off for Schottky and Frenkel pairs, nearly all in halides, and a like calculation of neutral oxygen vacancies was 0.8 eV off."}}, "run_times": {"this_property": ["Our DFT code, r²SCAN single point (24 atoms, 18 k-points): 18 s on 4 vCPUs (AMD EPYC).", "Our DFT code, HSE06 single point with band energies (24 atoms, 36 k-points, bands at 2 k-points): 3.9 min on 32 vCPUs (AMD EPYC).", "Our DFT code, r²SCAN single point with band energies (24 atoms, 36 k-points, bands at 4 k-points): 36 s on 4 vCPUs (AMD EPYC).", "Our DFT code, r²SCAN DFPT Γ-point phonons, permittivity and Born charges with their ground state (24 atoms, 50 k-points, 144-point k-mesh for the density and further k-points of its own for the field's response): 5.0 min on 16 vCPUs (AMD EPYC).", "pydefect, finite-size charge corrections, 15 runs: 2 to 3 s each on 4 vCPUs, summing to 35 s.", "Its runs, timed or not, include those on the perfect crystal, and any on an element, but not those behind its hull of competing phases."]}}